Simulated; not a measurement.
{"material": "amorphous Ti₀.₈Ho₀.₂O₁.₉ on Si", "family": "amorphous insulators on silicon, germanium and other cubic channels", "design": {"channel": "Si", "host": "Ti", "guest": "Ho", "share": 0.2, "nitrogen": 0}, "what": "one cell of amorphous Ti₀.₈Ho₀.₂O₁.₉", "formula": "Ho8Ti32O76", "method": "Quenched from the melt with the learned potential PET-MAD, which also gave the vibrations, and relaxed with its cell in r²SCAN (our DFT code). The gap with vibrations is from one snapshot, so its difference from the gap at rest is noisy. A gap is at Γ. It passes over one filled level for every 20 anions, and up to as many empty ones that are spread over fewer than ten atoms. The number of empty levels that are passed over is 0 in r²SCAN, 0 in HSE06, and in dielectric-dependent PBE0 0 at rest and 1 in the snapshot. So those four gaps may not all end on the same level. With no empty level passed over in each, and the same filled ones, the gaps would be 3.27, 4.47, 4.93 and 4.48 eV. Our DFT code is version 0.2.0, and VASP is version 6.6.1, in our patched build r10. PET-MAD gives forces in two ways, as the gradient of its energy and by a quicker direct prediction, which needn't agree with it. This cell was quenched with the gradient, and the glasses in the method's own check against measurements with the direct forces. The optical permittivity is from r²SCAN in VASP.", "check_against_measurements": {"summary": "This method failed its check, against internal photoemission from one group on 12 channels and photoemission from seven groups on silicon. Between channels, a change in the insulator's conduction edge over the channel's valence edge was 0.68 eV off (root mean square), where 0.5 was allowed and predicting no change gives 0.70. A change of insulator was 0.69 eV off for electrons, against 0.64, and 0.87 for holes, against 0.92. Without silica, both were about twice as far off as predicting no change. Against internal photoemission, the conduction edges of insulators other than silica lay 0.5 eV too low on silicon, on average, and 0.5 eV too high on germanium. Barriers for holes were 0.7 eV too high on average, and Al₂O₃'s and HfO₂'s on silicon 0.9 to 2.3 eV too high. Nine of the alloy channels weren't compared, SiGe among them. The channel's gap, which the barrier for electrons subtracts, is unchecked, as are the density, the permittivity and the bonds.", "properties": {}}, "known_limit": "Where our DFT code holds a lanthanide's 4f shell in the core, it uses pslibrary's PAW files with an added f projector. That projector was set by agreement with VASP, so a repeat in VASP isn't wholly independent.", "caveats": ["The learned potential treated Ho as Y. DFT has Ho with its 4f shell in the core, so the edges leave out any 4f levels.", "By our own rule, a cell is partly crystallised if its cations' strongest Bragg peak is over half a perfect crystal's. Glassy ones have 0.15 to 0.4 of it, and some lie between.", "The hybrid's gaps of these glasses can miss those of real films by about 2 eV either way. Silica's is 9.9 eV against a measured 8.9 (Afanas'ev and Stesmans, 2000)."], "quench_ps": 14.4, "partly_crystallised": false, "density_g_cm3": 4.477, "optical_permittivity_zz": 4.59, "gap_ev": {"r2scan": 3.271, "hse06": 4.474, "dielectric_dependent_pbe0": 4.929, "dielectric_dependent_pbe0_with_vibrations": 4.595}, "cations": {"Ho": {"anions_around": 7.0, "median_bond_angstrom": 2.304}, "Ti": {"anions_around": 5.5, "median_bond_angstrom": 1.933}}, "largest_force_left_ev_angstrom": 0.03, "structure_from_learned_potential": {"lattice_angstrom": [[11.49, 0.0, 0.0], [0.0, 11.49, 0.0], [0.0, 0.0, 11.49]], "sites_fractional": [["O", 0.9099, 0.9643, 0.4134], ["O", 0.1808, 0.6967, 0.7109], ["O", 0.4476, 0.7185, 0.7935], ["O", 0.2693, 0.6875, 0.9085], ["O", 0.5291, 0.4652, 0.1646], ["O", 0.2175, 0.9393, 0.1254], ["O", 0.284, 0.0136, 0.665], ["Ti", 0.7774, 0.3582, 0.4578], ["O", 0.8603, 0.493, 0.5172], ["O", 0.5033, 0.6794, 0.2935], ["O", 0.8289, 0.386, 0.2976], ["O", 0.6454, 0.3882, 0.9032], ["O", 0.0916, 0.4302, 0.7144], ["O", 0.3454, 0.1892, 0.1305], ["Ti", 0.0843, 0.0073, 0.0797], ["O", 0.4804, 0.5372, 0.9276], ["Ti", 0.5447, 0.7001, 0.6638], ["Ti", 0.4199, 0.6863, 0.9834], ["O", 0.7468, 0.0055, 0.6278], ["O", 0.3599, 0.6354, 0.1193], ["O", 0.4174, 0.3112, 0.5398], ["Ti", 0.387, 0.3124, 0.3805], ["Ti", 0.5945, 0.9633, 0.5684], ["Ti", 0.7832, 0.6163, 0.5907], ["Ti", 0.88, 0.9546, 0.2242], ["O", 0.1825, 0.4311, 0.4589], ["Ti", 0.6933, 0.0286, 0.7938], ["O", 0.2585, 0.2218, 0.365], ["O", 0.6369, 0.9393, 0.9177], ["Ho", 0.8507, 0.7393, 0.8247], ["Ti", 0.6588, 0.7181, 0.2829], ["Ti", 0.1946, 0.2722, 0.202], ["O", 0.4138, 0.5883, 0.6201], ["O", 0.3725, 0.2576, 0.8031], ["O", 0.4362, 0.4768, 0.4031], ["O", 0.8497, 0.8, 0.2824], ["Ho", 0.5745, 0.0345, 0.2978], ["O", 0.9456, 0.6134, 0.6879], ["O", 0.3334, 0.3847, 0.2304], ["O", 0.7784, 0.2893, 0.6127], ["Ti", 0.4964, 0.307, 0.1506], ["O", 0.1516, 0.8431, 0.3307], ["Ho", 0.31, 0.7978, 0.2339], ["O", 0.0237, 0.5562, 0.2682], ["O", 0.9055, 0.4753, 0.0783], ["Ho", 0.9958, 0.286, 0.9704], ["O", 0.065, 0.2953, 0.3087], ["O", 0.7772, 0.4934, 0.7192], ["O", 0.9068, 0.2537, 0.1372], ["Ti", 0.7836, 0.2332, 0.2276], ["Ti", 0.3193, 0.6238, 0.7497], ["Ti", 0.4813, 0.3951, 0.8549], ["Ho", 0.6645, 0.5402, 0.0272], ["O", 0.6304, 0.392, 0.4591], ["O", 0.0894, 0.6628, 0.491], ["O", 0.2701, 0.6217, 0.318], ["O", 0.3974, 0.9644, 0.2638], ["Ti", 0.3067, 0.2095, 0.9581], ["O", 0.5305, 0.0393, 0.1026], ["O", 0.5126, 0.0676, 0.4899], ["Ti", 0.7241, 0.3418, 0.7672], ["Ti", 0.0443, 0.7381, 0.6193], ["O", 0.334, 0.0646, 0.9448], ["O", 0.6525, 0.2715, 0.1446], ["O", 0.7302, 0.6887, 0.4335], ["O", 0.4972, 0.2301, 0.3012], ["Ti", 0.9659, 0.4128, 0.2059], ["Ho", 0.914, 0.6757, 0.1207], ["O", 0.0264, 0.6962, 0.9553], ["O", 0.641, 0.8585, 0.1961], ["O", 0.0263, 0.0258, 0.2404], ["O", 0.1434, 0.1627, 0.0849], ["O", 0.8364, 0.9388, 0.8313], ["Ti", 0.0749, 0.9551, 0.3955], ["O", 0.2067, 0.2287, 0.6222], ["Ho", 0.8765, 0.1269, 0.5519], ["O", 0.6992, 0.7226, 0.7098], ["Ti", 0.2158, 0.3395, 0.7444], ["O", 0.7296, 0.6165, 0.1962], ["O", 0.0175, 0.8296, 0.7633], ["Ti", 0.5761, 0.881, 0.0467], ["O", 0.4119, 0.8542, 0.0478], ["O", 0.8799, 0.7727, 0.5715], ["O", 0.6208, 0.5743, 0.5796], ["O", 0.6751, 0.9149, 0.4232], ["O", 0.4434, 0.3102, 0.9933], ["Ti", 0.984, 0.9892, 0.8396], ["O", 0.5483, 0.0261, 0.7153], ["O", 0.5175, 0.8223, 0.5747], ["Ti", 0.9354, 0.4282, 0.6713], ["O", 0.8972, 0.3403, 0.8058], ["Ti", 0.8106, 0.8322, 0.4412], ["O", 0.0947, 0.9014, 0.5544], ["O", 0.116, 0.3787, 0.1151], ["O", 0.5577, 0.3767, 0.7054], ["O", 0.9772, 0.0941, 0.9563], ["O", 0.1147, 0.9234, 0.9284], ["Ti", 0.1209, 0.2828, 0.4625], ["Ti", 0.373, 0.0217, 0.1098], ["Ti", 0.1471, 0.0511, 0.6187], ["Ti", 0.4157, 0.5451, 0.2551], ["O", 0.3191, 0.4654, 0.7847], ["Ho", 0.4141, 0.1499, 0.648], ["O", 0.9392, 0.8948, 0.0914], ["O", 0.7662, 0.0654, 0.2158], ["O", 0.013, 0.0778, 0.7079], ["O", 0.1675, 0.2709, 0.8797], ["O", 0.985, 0.3036, 0.5456], ["O", 0.7844, 0.1999, 0.3979], ["Ti", 0.1308, 0.7687, 0.8744], ["Ti", 0.5113, 0.4541, 0.5533], ["O", 0.7958, 0.6646, 0.9787], ["O", 0.0963, 0.1044, 0.4695], ["Ti", 0.1403, 0.5648, 0.3816], ["O", 0.5755, 0.7173, 0.0164], ["O", 0.7174, 0.1782, 0.8149]]}, "structure_after_r2scan": {"lattice_angstrom": [[11.551, 0.207, -0.14], [0.207, 11.286, -0.025], [-0.14, -0.025, 11.576]], "sites_fractional": [["O", 0.9107, 0.9644, 0.4142], ["O", 0.1782, 0.6927, 0.7063], ["O", 0.4474, 0.7233, 0.7897], ["O", 0.2705, 0.6843, 0.903], ["O", 0.5259, 0.4664, 0.1627], ["O", 0.2197, 0.9331, 0.1282], ["O", 0.2876, 0.0065, 0.6629], ["Ti", 0.7771, 0.3558, 0.458], ["O", 0.8569, 0.4916, 0.5185], ["O", 0.4953, 0.6808, 0.2933], ["O", 0.8269, 0.3852, 0.2989], ["O", 0.6527, 0.3906, 0.9011], ["O", 0.0898, 0.4291, 0.7164], ["O", 0.3422, 0.1953, 0.1214], ["Ti", 0.081, 0.9995, 0.0836], ["O", 0.4801, 0.5371, 0.9268], ["Ti", 0.5435, 0.7052, 0.6616], ["Ti", 0.4175, 0.6902, 0.9855], ["O", 0.748, 0.011, 0.6327], ["O", 0.3567, 0.6408, 0.1178], ["O", 0.4184, 0.3128, 0.5391], ["Ti", 0.3902, 0.3119, 0.38], ["Ti", 0.5988, 0.9671, 0.5677], ["Ti", 0.7804, 0.6206, 0.5886], ["Ti", 0.8838, 0.9513, 0.2268], ["O", 0.1733, 0.4373, 0.4571], ["Ti", 0.6936, 0.0284, 0.7959], ["O", 0.2598, 0.2262, 0.364], ["O", 0.6386, 0.9397, 0.9214], ["Ho", 0.85, 0.7336, 0.8244], ["Ti", 0.649, 0.7134, 0.2821], ["Ti", 0.192, 0.2698, 0.2021], ["O", 0.4148, 0.5912, 0.6174], ["O", 0.3815, 0.2547, 0.7989], ["O", 0.4341, 0.478, 0.4017], ["O", 0.8577, 0.7965, 0.2797], ["Ho", 0.5744, 0.0358, 0.2967], ["O", 0.9426, 0.6132, 0.6856], ["O", 0.3347, 0.3863, 0.2282], ["O", 0.7848, 0.2892, 0.614], ["Ti", 0.4966, 0.3072, 0.1487], ["O", 0.1737, 0.8505, 0.3463], ["Ho", 0.3184, 0.8001, 0.2418], ["O", 0.0141, 0.5593, 0.2644], ["O", 0.8943, 0.4736, 0.0774], ["Ho", 0.0017, 0.2851, 0.9758], ["O", 0.0603, 0.2937, 0.309], ["O", 0.7791, 0.4966, 0.7191], ["O", 0.9042, 0.2517, 0.1358], ["Ti", 0.7857, 0.2307, 0.2282], ["Ti", 0.3227, 0.6269, 0.7462], ["Ti", 0.489, 0.3954, 0.8521], ["Ho", 0.6671, 0.5393, 0.0297], ["O", 0.6292, 0.3882, 0.4598], ["O", 0.0777, 0.6722, 0.4819], ["O", 0.2619, 0.6203, 0.3099], ["O", 0.4011, 0.9691, 0.2629], ["Ti", 0.3226, 0.2115, 0.9485], ["O", 0.5261, 0.0419, 0.1032], ["O", 0.5121, 0.0723, 0.489], ["Ti", 0.7318, 0.3427, 0.7693], ["Ti", 0.0415, 0.7409, 0.6174], ["O", 0.3298, 0.0605, 0.9434], ["O", 0.6534, 0.272, 0.1473], ["O", 0.7289, 0.6898, 0.4291], ["O", 0.4988, 0.2276, 0.2987], ["Ti", 0.9579, 0.4125, 0.2066], ["Ho", 0.9096, 0.6757, 0.1176], ["O", 0.0228, 0.6862, 0.9542], ["O", 0.6368, 0.8576, 0.2003], ["O", 0.0279, 0.018, 0.2452], ["O", 0.1325, 0.1566, 0.104], ["O", 0.8373, 0.9364, 0.8357], ["Ti", 0.0781, 0.9552, 0.401], ["O", 0.2101, 0.2279, 0.6264], ["Ho", 0.8777, 0.1216, 0.5557], ["O", 0.6981, 0.7279, 0.7084], ["Ti", 0.2172, 0.3421, 0.7473], ["O", 0.7286, 0.6151, 0.1958], ["O", 0.0124, 0.8251, 0.7646], ["Ti", 0.576, 0.8829, 0.0467], ["O", 0.4126, 0.8581, 0.0432], ["O", 0.8754, 0.7758, 0.5703], ["O", 0.6202, 0.5789, 0.5755], ["O", 0.6797, 0.9224, 0.4249], ["O", 0.4586, 0.3063, 0.9886], ["Ti", 0.9834, 0.9868, 0.8403], ["O", 0.5495, 0.0292, 0.7139], ["O", 0.5182, 0.828, 0.5691], ["Ti", 0.9331, 0.4272, 0.6715], ["O", 0.9011, 0.3392, 0.8093], ["Ti", 0.813, 0.8309, 0.4347], ["O", 0.0888, 0.9019, 0.5622], ["O", 0.1081, 0.3805, 0.1188], ["O", 0.5622, 0.3815, 0.7041], ["O", 0.9827, 0.0931, 0.9587], ["O", 0.112, 0.9137, 0.9314], ["Ti", 0.1181, 0.2856, 0.4594], ["Ti", 0.3688, 0.0212, 0.109], ["Ti", 0.1496, 0.0523, 0.6237], ["Ti", 0.4063, 0.541, 0.2517], ["O", 0.3225, 0.4652, 0.779], ["Ho", 0.4093, 0.1472, 0.6417], ["O", 0.9441, 0.8895, 0.0933], ["O", 0.7649, 0.0615, 0.2166], ["O", 0.0143, 0.0775, 0.7121], ["O", 0.1775, 0.2771, 0.8882], ["O", 0.987, 0.2997, 0.5459], ["O", 0.7899, 0.1968, 0.3994], ["Ti", 0.1249, 0.7583, 0.8746], ["Ti", 0.5117, 0.4559, 0.5531], ["O", 0.79, 0.667, 0.9769], ["O", 0.1044, 0.103, 0.4715], ["Ti", 0.133, 0.571, 0.3756], ["O", 0.5727, 0.7145, 0.022], ["O", 0.722, 0.1783, 0.8172]]}, "run_times": ["r²SCAN and HSE06 on the channel's crystal in our DFT code (8 atoms): 26 s on 16 vCPUs (Intel Xeon).", "melt and quench of the insulator on the channel with PET-MAD, 10 runs (220 atoms): 567 to 1,197 s each on 16 vCPUs (AMD EPYC, Intel Xeon).", "r²SCAN relaxation of the stack in our DFT code, 10 runs (220 atoms): 163 to 429 s each on 16 vCPUs (AMD EPYC, Intel Xeon).", "melt, quench and vibrations of the glass with PET-MAD, on its energy's gradient, 6 runs (116 atoms): 4,162 to 4,635 s each on 4 vCPUs (AMD EPYC).", "r²SCAN relaxation of the glass in our DFT code, 6 runs (116 atoms): 230 to 668 s each on 16 vCPUs (AMD EPYC, Intel Xeon).", "levels of the glass in our DFT code, once with HSE06 and twice with dielectric-dependent PBE0, 6 runs (116 atoms): 503 to 1,010 s each on 16 vCPUs (AMD EPYC, Intel Xeon)."]}